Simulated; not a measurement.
{"formula": "Sc9MgIn2", "space_group": "P4/mmm", "property": "orbital make-up of the electronic states", "method": {"name": "r²SCAN, with Löwdin's projections of the states", "program": "our DFT code", "known_error": "In our tests on 61 crystals, our DFT code and VASP agreed within 0.05 eV on a centre and 1 point on a share nine times in ten, but another choice of orbitals often changes a share by 10 to 60% of itself, and typically moves a centre by 0.1 eV, or by 0.3 for an early metal's d and 0.7 for a metal's p."}, "notes": ["Our DFT code projects the states on free atoms' orbitals, made orthogonal by Löwdin's method, and our own script averages over energy, so counts and shares are approximate.", "A shell's centre is the mean energy of the middle 80% of its filled states, over all its element's atoms, and its marks are the means around their 10% and 90% points. Its count includes its share of the bonds, so a formally empty shell has one too.", "Energies are from the Fermi level, and states are counted down to −17 eV. A shell may have gaps between its marks, so its centre is a mean and needn't be a level. Weight in a distant band can pull a mark far out, and the centre too.", "Densities of states are of both spins, and are converged to about 5%, except beside narrow peaks and in dips. Those at the Fermi level are averaged over about 0.1 eV, so beside a steep edge they take in its tail.", "The rest of the states lies in shells that aren't named, such as most elements' outer s, or in no orbital, as between the atoms. Most metals' empty p shells aren't projected on, so their neighbours' counts and shares take in part of that weight.", "The d shell of Sc is wide enough to take in part of the neighbours' states, so its weight in the filled states and at the Fermi level can be too high.", "These states are calculated without spin–orbit coupling, which would split In 5p.", "The remaining notes are on the crystal's structure and ground state.", "r²SCAN can give a metal moments that are too large, or that the real one lacks, and can choose the wrong order."], "structure": {"cell": {"a": 4.538, "c": 13.732}, "sites": [["Sc", "1a", 0, 0, 0], ["Sc", "2e", 0, 0.5, 0.5], ["Sc", "2g", 0, 0, 0.3364], ["Sc", "4i", 0, 0.5, 0.1715], ["Mg", "1c", 0.5, 0.5, 0], ["In", "2h", 0.5, 0.5, 0.335]], "relaxed_in": "r²SCAN", "starting_structure": "a calculated one from the Alexandria database"}, "values": {"filled_shells": {"Sc 3d": {"electrons_per_atom": 1.9, "centre_eV": -0.93, "lower_mark_eV": -2.7, "upper_mark_eV": -0.2}, "In 5s": {"electrons_per_atom": 1.3, "centre_eV": -5.83, "lower_mark_eV": -6.7, "upper_mark_eV": -3.4}, "In 5p": {"electrons_per_atom": 3.0, "centre_eV": -1.88, "lower_mark_eV": -3.5, "upper_mark_eV": -0.7}}, "states_at_the_fermi_level_per_eV_per_atom": 0.78, "mean_states_per_eV_per_atom_in_ranges_from_the_fermi_level": {"−1.5 to 0 eV": 1.02, "−0.3 to 0 eV": 1.14, "0 to 0.3 eV": 0.72, "0 to 1.5 eV": 1.15}, "shares_at_the_fermi_level_percent": {"Sc 3d": 85, "In 5p": 3, "the rest": 11}, "states_at_the_fermi_level_per_eV_per_atom_of_its_element": {"Sc 3d": 0.88, "In 5s": 0.006, "In 5p": 0.16}}, "ground_state": {"method": "r²SCAN", "program": "our DFT code", "energy_above_hull_meV_per_atom": 33, "magnetic_order": "ferromagnetic"}, "notes_on_the_results": {"notes": ["Within 1.5 eV of the Fermi level the density of states, per eV and atom and averaged over about 0.1 eV, is highest (1.89) at +0.95 eV. It stays above half of that from +0.43 to +1.28 eV. Within 1.5 eV of the Fermi level it is lowest (0.64) at −1.35 eV."]}, "run_times": {"this_property": ["Our DFT code, r²SCAN single point with density of states (12 atoms, 192 k-points, 1,125-point k-mesh for the density of states, spin-polarised): 50 s on 16 vCPUs (AMD EPYC)."]}}